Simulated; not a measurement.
{"formula": "CaMgSn", "space_group": "P4/nmm", "property": "electric field gradients and quadrupole couplings", "method": {"name": "r²SCAN", "program": "dft", "known_error": "In our tests on 74 crystals, 83 quadrupole couplings of various elements lay typically 10% from the measured ones, and within 25% four times in five, though small ones can be far off."}, "notes": ["The gradients are for atoms at rest. Vzz is the tensor's principal value of largest size. A coupling is the size of eQVzz/h, for the isotope's tabulated quadrupole moment Q (Stone, IAEA, INDC(NDS)-0833, 2021).", "Spin–orbit coupling is left out, which can move the gradients at and beside Sn. In our tests it moved some heavy elements' by next to nothing, and Bi's in Bi₂Se₃ by over half."], "caution": "The crystal's structure or ground state is in some doubt; see the notes after the results.", "values": {"sites": {"Ca": {"Vzz_1e21_V_per_m2": 0.69, "asymmetry": 0.0, "isotope": "43Ca", "quadrupole_coupling_size_MHz": 0.685, "highest_NQR_line_MHz": 0.147}, "Mg": {"Vzz_1e21_V_per_m2": -0.28, "asymmetry": 0.0, "Vzz_axis": "along c", "isotope": "25Mg", "quadrupole_coupling_size_MHz": 1.36, "highest_NQR_line_MHz": 0.408}, "Sn": {"Vzz_1e21_V_per_m2": 5.54, "asymmetry": 0.0}}}, "structure": {"origin_choice": 2, "cell": {"a": 4.624, "c": 7.708}, "sites": [["Ca", "2c", 0.25, 0.25, 0.3399], ["Mg", "2a", 0.75, 0.25, 0], ["Sn", "2c", 0.25, 0.25, 0.761]], "relaxed_in": "r²SCAN", "starting_structure": "a calculated one from the Alexandria database"}, "ground_state": {"method": "r²SCAN", "program": "dft", "energy_above_hull_meV_per_atom": 24, "magnetic_order": "none"}, "notes_on_the_results": {"notes": ["The remaining notes are on the crystal's structure and ground state.", "The crystal lies 24 meV per atom above another structure of this formula, a measured one (COD 1539684) in space group Pnma.", "In r²SCAN, a gap as narrow as this crystal's is often half the real one, or less.", "Spin–orbit coupling takes the ground state's density of states at the Fermi level from 0.00 to 0.03 per eV per atom."]}, "run_times": {"this_property": ["r²SCAN single point with electric field gradients (6 atoms, 216 k-points): 4 s on 4 vCPUs (AMD EPYC)."]}}